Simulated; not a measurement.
{"material": "amorphous SiO₂/largely crystalline HfO₂ with an oxide layer of 75% Ca and 25% Ra", "family": "dipole layers between amorphous silica and largely crystalline hafnia", "design": {"dopant": "Ca", "codopant": "Ra", "share": 25}, "added_cations_1e14_per_cm2": {"Ca": 5.44, "Ra": 1.81}, "method": "Learned potentials made this structure. NEP89 quenched the two films, and PET-MAD relaxed them, and then, with every mass set to 25 u, melted the middle of the stack at 5000 K, held it at 3200 K for 4.5 ps, cooled it to 1400 K in 9 ps and then to 100 K, and relaxed it. r²SCAN at 500 eV (PAW, Γ point, dipole correction) then relaxed it for up to 12 steps, towards 0.12 eV/Å. Atoms tagged 0 stayed where the potentials put them, and those tagged 2 moved as one body. The undoped stacks' and crystalline oxides' values were calculated beforehand in the DFT code, with the same PAW files. A threshold shift is the vacuum step of a blank, which is the same stack with a layer of HfO₂, less this stack's.", "check_against_measurements": "This method missed its check: for six elements, differences between mean shifts were 0.32 V off, where 0.25 was allowed and predicting no change gives 0.44. That supports a large change's direction, and not its size. The other quantities are unchecked. No measured shift was compared for Ca. No measured shift was compared for Ra.", "limits": "There is no silicon channel, gate metal or fixed charge, and the layer was put at the interface by hand. The potentials have no explicit long-range electrostatics. PET-MAD's energies favour large dipoles more than r²SCAN's do, so it probably exaggerates differences between layers. The slab's free faces can set its gap. The melt's height is fixed by an assumed volume for each oxide, which the added thickness mostly repeats.", "note": "This is one small glass. Its step scatters from glass to glass by 0.6 to 1.2 V, depending on the layer, so only the mean of many is a prediction. A state's shares are as the DFT code divides it among the atoms, and another division would give other shares.", "zero_of_the_shifts": "The blank only adds HfO₂ to HfO₂, which should shift nothing, yet its vacuum step lies 0.26 ± 0.05 V from that of the stack with no layer, for an unknown cause. So the zero of these shifts is unsure by about that much, and those from the blank were mostly more negative than the measured ones.", "threshold_shift_of_all_cells_V": {"mean": -1.107, "standard_error": 0.083, "cells": 127, "mean_from_the_stack_with_no_layer": -0.846}, "r2SCAN": {"vacuum_step_hafnia_less_silica_eV": 1.215, "slab_gap_eV": 2.677, "highest_filled_state_shares": {"O": 0.94, "Si": 0.0, "Hf": 0.04, "Ca": 0.01, "Ra": 0.01}, "lowest_empty_state_shares": {"O": 0.67, "Si": 0.27, "Hf": 0.0, "Ca": 0.05, "Ra": 0.0}, "threshold_shift_V": -2.505, "largest_force_left_eV_per_angstrom": 0.411, "dopants": {"Ca": {"effective_coordination_number": 3.8, "oxygen_bond_angstrom": 2.257, "share_of_its_oxygens_on_Si": 0.42, "share_of_its_oxygens_on_Hf": 0.53}, "Ra": {"effective_coordination_number": 6.65, "oxygen_bond_angstrom": 2.81, "share_of_its_oxygens_on_Si": 0.29, "share_of_its_oxygens_on_Hf": 0.71}}, "Si_O_Si_bridges": 46, "oxygens_on_one_Si": 4, "O_O_bonds": 0}, "structure_from_the_learned_potentials": {"cell_angstrom": [10.5, 10.5, 29.0], "elements": "O Si O Si O O O Si Si Si Si O O O O O O O Si O O O O O O O O Si Si O O O Si Si Si Si O O O O O Si O Si Si O O Si O O O Si Si Si O O Si O O O O O O O O O O Si Si O O Si O O O Hf Hf O O O O Hf Hf O O Hf O O O Hf Hf O Hf O O O O O O Hf Hf Hf O Hf Hf O O O O O O O O O Hf Hf Hf O O O O Hf Hf O O O Hf O O Hf O Hf Hf O Hf O O O O Hf O O O O Ca O O Ra O O Ca Ca O O Ca Ra O Ca O Ca", "tags": "0001110010001000011100110010001011000011000011100001111111001111101111101221112211222212211111211122221112111111111222212222221111212121221222221111111111111111", "positions_angstrom": [[5.39, 8.342, 5.827], [2.246, 3.444, 5.911], [2.34, 6.485, 7.895], [4.357, 9.342, 11.543], [9.042, 5.254, 10.705], [4.631, 1.569, 13.269], [1.194, 2.421, 5.194], [0.856, 8.887, 6.41], [7.681, 4.504, 10.073], [4.861, 2.137, 6.526], [2.404, 6.354, 6.266], [0.125, 1.775, 7.519], [9.684, 9.536, 10.445], [1.341, 10.381, 5.972], [5.27, 7.155, 8.143], [6.27, 3.005, 6.538], [5.158, 4.375, 8.386], [3.12, 4.344, 9.763], [2.303, 1.117, 11.02], [5.039, 4.004, 12.779], [3.773, 2.955, 5.619], [7.704, 4.504, 8.421], [7.069, 1.574, 12.68], [3.952, 5.922, 11.696], [3.962, 6.274, 5.897], [1.108, 8.76, 8.007], [2.474, 7.25, 10.204], [6.443, 4.4, 7.39], [5.823, 9.786, 6.441], [7.312, 9.922, 5.852], [7.495, 0.406, 10.272], [1.628, 7.661, 5.671], [5.474, 5.49, 12.129], [4.374, 2.691, 12.1], [0.986, 2.712, 8.499], [5.941, 8.342, 8.998], [6.418, 5.698, 6.398], [5.719, 9.681, 8.07], [3.596, 0.16, 10.822], [3.433, 8.715, 12.654], [4.353, 1.982, 8.077], [0.433, 1.247, 6.015], [5.031, 0.62, 5.967], [8.786, 10.09, 6.405], [10.15, 10.304, 11.848], [5.034, 8.463, 10.337], [6.223, 0.163, 14.835], [1.553, 7.498, 8.909], [9.752, 8.802, 6.142], [9.444, 0.815, 5.553], [1.853, 4.984, 5.576], [2.766, 5.674, 10.669], [0.022, 5.276, 10.0], [5.948, 0.568, 13.342], [1.232, 0.207, 11.822], [2.725, 2.432, 12.003], [7.925, 1.564, 11.312], [4.871, 2.632, 10.547], [0.121, 3.906, 9.146], [8.699, 10.322, 8.02], [7.528, 8.356, 9.425], [6.412, 5.216, 10.774], [6.246, 6.481, 13.074], [0.146, 6.688, 9.241], [1.697, 1.79, 9.666], [2.088, 3.343, 7.51], [1.201, 5.236, 11.179], [8.376, 9.774, 9.491], [4.274, 3.279, 9.149], [7.838, 2.998, 10.608], [9.46, 1.306, 11.781], [5.295, 6.881, 6.541], [9.225, 0.372, 19.145], [7.812, 0.533, 23.802], [7.484, 9.283, 21.989], [4.506, 5.903, 19.636], [9.844, 2.988, 16.631], [0.922, 7.498, 20.151], [10.252, 0.538, 23.751], [4.955, 9.289, 21.793], [3.029, 2.574, 16.897], [2.181, 3.835, 18.252], [1.121, 4.033, 22.278], [2.561, 4.032, 23.804], [5.002, 7.537, 23.751], [8.957, 5.783, 23.378], [2.859, 5.743, 18.148], [7.812, 4.033, 23.806], [2.234, 2.283, 21.99], [10.17, 1.987, 19.703], [7.264, 7.461, 18.5], [0.864, 4.04, 20.01], [7.242, 4.191, 18.35], [6.051, 0.537, 20.189], [2.562, 0.532, 23.804], [8.114, 4.112, 16.38], [8.865, 3.04, 18.641], [1.045, 0.551, 20.257], [7.484, 2.284, 21.991], [3.706, 5.782, 23.379], [3.707, 9.281, 23.378], [6.371, 4.034, 22.279], [0.376, 4.621, 17.559], [10.435, 5.88, 19.317], [10.441, 9.346, 19.734], [2.234, 9.283, 21.99], [8.879, 8.294, 19.194], [6.04, 7.486, 20.169], [0.425, 3.354, 14.945], [1.086, 9.566, 18.016], [8.5, 5.731, 18.915], [3.709, 0.837, 19.126], [6.012, 2.624, 17.903], [3.707, 3.868, 19.625], [5.065, 2.248, 19.659], [1.12, 0.533, 22.278], [8.958, 2.283, 23.379], [10.252, 4.038, 23.748], [10.206, 2.29, 21.794], [5.86, 5.807, 18.129], [7.812, 7.533, 23.803], [1.121, 7.533, 22.276], [8.957, 9.283, 23.378], [2.561, 7.531, 23.802], [10.205, 9.292, 21.792], [10.205, 5.792, 21.792], [4.824, 9.456, 19.432], [3.645, 9.392, 17.552], [8.812, 1.467, 15.972], [2.229, 7.726, 17.737], [2.234, 5.781, 21.989], [2.439, 0.542, 17.479], [6.371, 7.533, 22.278], [6.193, 9.123, 18.051], [6.37, 0.532, 22.277], [3.624, 7.726, 19.451], [7.484, 5.782, 21.992], [10.252, 7.538, 23.749], [6.288, 3.993, 20.16], [3.706, 2.282, 23.38], [4.956, 2.289, 21.795], [5.002, 4.037, 23.751], [5.002, 0.534, 23.75], [4.955, 5.792, 21.794], [8.343, 7.466, 12.793], [2.076, 0.275, 15.497], [9.63, 6.234, 13.892], [9.24, 9.646, 16.552], [9.862, 9.355, 13.085], [5.741, 9.85, 12.313], [10.255, 4.386, 13.156], [6.768, 2.141, 15.906], [0.796, 2.002, 17.954], [2.492, 7.692, 15.802], [9.447, 6.066, 16.12], [5.178, 8.156, 15.561], [0.296, 7.084, 17.689], [2.392, 2.276, 14.77], [7.721, 7.477, 16.507], [1.793, 8.958, 14.113]]}, "structure_after_r2SCAN": {"cell_angstrom": [10.5, 10.5, 29.0], "elements": "O Si O Si O O O Si Si Si Si O O O O O O O Si O O O O O O O O Si Si O O O Si Si Si Si O O O O O Si O Si Si O O Si O O O Si Si Si O O Si O O O O O O O O O O Si Si O O Si O O O Hf Hf O O O O Hf Hf O O Hf O O O Hf Hf O Hf O O O O O O Hf Hf Hf O Hf Hf O O O O O O O O O Hf Hf Hf O O O O Hf Hf O O O Hf O O Hf O Hf Hf O Hf O O O O Hf O O O O Ca O O Ra O O Ca Ca O O Ca Ra O Ca O Ca", "tags": "0001110010001000011100110010001011000011000011100001111111001111101111101221112211222212211111211122221112111111111222212222221111212121221222221111111111111111", "positions_angstrom": [[5.39, 8.342, 5.827], [2.246, 3.444, 5.911], [2.34, 6.485, 7.895], [4.27, 9.29, 11.512], [9.05, 5.194, 10.674], [4.564, 1.52, 13.167], [1.194, 2.421, 5.194], [0.856, 8.887, 6.41], [7.685, 4.491, 10.075], [4.861, 2.137, 6.526], [2.404, 6.354, 6.266], [0.125, 1.775, 7.519], [9.726, 9.56, 10.376], [1.341, 10.381, 5.972], [5.27, 7.155, 8.143], [6.27, 3.005, 6.538], [5.158, 4.375, 8.386], [3.119, 4.341, 9.724], [2.288, 1.103, 10.992], [5.113, 3.932, 12.754], [3.773, 2.955, 5.619], [7.704, 4.504, 8.421], [6.973, 1.543, 12.591], [3.968, 5.851, 11.69], [3.962, 6.274, 5.897], [1.108, 8.76, 8.007], [2.496, 7.242, 10.181], [6.443, 4.4, 7.39], [5.823, 9.786, 6.441], [7.312, 9.922, 5.852], [7.466, 0.35, 10.246], [1.628, 7.661, 5.671], [5.501, 5.444, 12.127], [4.374, 2.674, 12.036], [0.986, 2.712, 8.499], [5.941, 8.342, 8.998], [6.418, 5.698, 6.398], [5.719, 9.681, 8.07], [3.564, 0.131, 10.77], [3.316, 8.644, 12.572], [4.353, 1.982, 8.077], [0.433, 1.247, 6.015], [5.031, 0.62, 5.967], [8.786, 10.09, 6.405], [10.121, 10.295, 11.822], [5.009, 8.453, 10.305], [6.151, 0.218, 14.777], [1.553, 7.498, 8.909], [9.752, 8.802, 6.142], [9.444, 0.815, 5.553], [1.853, 4.984, 5.576], [2.78, 5.666, 10.655], [0.012, 5.288, 9.987], [5.872, 0.519, 13.279], [1.197, 0.238, 11.787], [2.726, 2.448, 11.906], [7.89, 1.533, 11.262], [4.888, 2.616, 10.499], [0.121, 3.906, 9.146], [8.699, 10.322, 8.02], [7.53, 8.335, 9.357], [6.407, 5.197, 10.755], [6.229, 6.4, 13.125], [0.146, 6.686, 9.208], [1.707, 1.773, 9.62], [2.088, 3.343, 7.51], [1.223, 5.236, 11.12], [8.385, 9.735, 9.489], [4.27, 3.281, 9.141], [7.783, 2.961, 10.55], [9.42, 1.292, 11.718], [5.295, 6.881, 6.541], [9.293, 0.11, 19.158], [8.066, 0.162, 23.31], [7.738, 8.912, 21.496], [4.767, 5.544, 19.184], [10.039, 2.764, 16.155], [1.117, 7.173, 19.725], [10.507, 0.167, 23.259], [5.21, 8.919, 21.3], [3.225, 2.259, 16.599], [2.402, 3.565, 17.855], [1.376, 3.662, 21.785], [2.816, 3.661, 23.312], [5.257, 7.167, 23.258], [9.212, 5.412, 22.885], [3.109, 5.422, 17.721], [8.066, 3.662, 23.314], [2.489, 1.912, 21.497], [10.424, 1.66, 19.268], [7.419, 7.08, 17.899], [1.1, 3.652, 19.586], [7.48, 3.853, 17.907], [6.275, 0.156, 19.644], [2.816, 0.161, 23.311], [8.368, 4.077, 15.979], [9.06, 2.626, 18.119], [1.294, 0.188, 19.692], [7.738, 1.914, 21.498], [3.961, 5.412, 22.886], [3.962, 8.911, 22.885], [6.626, 3.664, 21.786], [0.567, 4.346, 17.21], [10.589, 5.481, 19.007], [10.513, 8.965, 19.215], [2.488, 8.912, 21.497], [8.842, 8.116, 18.695], [6.283, 7.073, 19.66], [0.724, 3.235, 14.606], [1.098, 9.252, 17.521], [8.67, 5.425, 18.528], [3.917, 0.49, 18.716], [6.326, 2.254, 17.328], [3.96, 3.52, 19.179], [5.308, 1.878, 19.126], [1.375, 0.162, 21.786], [9.212, 1.913, 22.887], [10.507, 3.668, 23.255], [10.461, 1.919, 21.301], [6.064, 5.423, 17.593], [8.067, 7.162, 23.311], [1.376, 7.162, 21.783], [9.212, 8.912, 22.886], [2.816, 7.161, 23.309], [10.46, 8.922, 21.3], [10.46, 5.421, 21.3], [4.91, 9.072, 19.062], [3.636, 8.997, 17.313], [8.872, 1.603, 15.142], [2.316, 7.374, 17.494], [2.488, 5.411, 21.497], [2.491, 0.194, 17.181], [6.626, 7.162, 21.785], [6.126, 8.639, 17.544], [6.625, 0.162, 21.785], [3.793, 7.32, 19.175], [7.739, 5.412, 21.499], [10.507, 7.167, 23.256], [6.522, 3.616, 19.666], [3.961, 1.911, 22.887], [5.211, 1.918, 21.303], [5.256, 3.666, 23.258], [5.257, 0.164, 23.257], [5.21, 5.421, 21.302], [8.253, 7.587, 13.666], [2.378, -0.05, 15.192], [9.925, 6.237, 13.652], [8.091, 10.239, 16.884], [9.814, 9.355, 13.04], [5.651, 9.773, 12.309], [10.433, 4.363, 12.973], [6.92, 2.56, 15.101], [0.872, 1.646, 17.395], [2.414, 7.284, 15.535], [9.852, 5.937, 15.851], [4.909, 8.029, 15.124], [0.394, 6.797, 17.525], [2.553, 1.99, 14.535], [8.043, 7.435, 15.921], [1.5, 8.677, 14.068]]}, "run_times": ["melt and quench of 2 cells with the learned potential PET-MAD, 64 runs (160 atoms): 3,443 to 6,582 s each on 4 vCPUs (AMD EPYC, Intel Xeon).", "r²SCAN relaxation, 127 runs (160 atoms): 231 to 2,718 s each on 16 vCPUs (AMD EPYC, Intel Xeon).", "HSE06 single point, 4 runs (160 atoms): 812 to 946 s each on 16 vCPUs (Intel Xeon)."]}